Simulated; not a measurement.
{"formula": "KAg2IrCl6", "space_group": "R-3", "property": "Mössbauer parameters", "of": {"nucleus": "193Ir"}, "method": {"name": "r²SCAN+rVV10", "program": "dft", "known_error": "These runs use's own PAW data, which differ from the ground state's."}, "notes": ["Spin–orbit coupling is left out, which can move the gradients at and beside Ir. In our tests it moved some heavy elements' by next to nothing, and Bi's in Bi₂Se₃ by over half.", "The remaining notes are on the crystal's structure and ground state.", "r²SCAN+rVV10 puts Cu's and Ag's filled d levels too high, so such a compound's gap is typically 1 to 2 eV too narrow, and can close."], "values": {"sites": {"Ir": {"isomer_shift_mm_per_s": -1.94, "quadrupole_splitting_mm_per_s": 0.07, "Vzz_1e21_V_per_m2": 0.43, "asymmetry": 0, "Vzz_axis": "along c"}}}, "structure": {"cell": {"a": 6.665, "c": 20.228}, "sites": [["K", "3a", 0, 0, 0], ["Ag", "6c", 0, 0, 0.1815], ["Ir", "3b", 0, 0, 0.5], ["Cl", "18f", 0.0095, 0.2924, 0.5672]], "relaxed_in": "r²SCAN+rVV10", "starting_structure": "a calculated one from the Alexandria database"}, "ground_state": {"method": "r²SCAN+rVV10", "program": "dft", "energy_above_hull_meV_per_atom": 35, "magnetic_order": "none"}, "notes_on_the_results": {"notes": ["The parameters are for atoms at rest. Velocities are for the γ ray of 73 keV. The splitting has the sign of eQVzz, for the ground level's tabulated quadrupole moment Q of +751 mb (Stone, IAEA, INDC(NDS)-0833, 2021).", "By Löwdin's projections in the DFT code, Ir's d orbitals hold 7.64 electrons, and dxy + dx²−y² − (dxz + dyz)/2 − dz² is +0.01, with z along the axis of Vzz. These counts move charge from anions to cations, so they compare only between sites with like neighbours, and to about 0.03 electron. A positive imbalance makes Vzz more positive, but uneven p orbitals, which aren't counted, often outweigh it.", "The isomer shift is against Ir metal, from the density at the nucleus by a straight line that is fitted to the measured shifts of 7 sites. So few sites make the known error itself unsure, and five of them are complex ions, which we calculated in salts of our own choice."]}, "run_times": {"this_property": ["r²SCAN+rVV10 single point with electric field gradients (10 atoms, 196 k-points): 13 s on 4 vCPUs (Intel Xeon).", "r²SCAN+rVV10 single point (10 atoms, 196 k-points): 31 s on 4 vCPUs (Intel Xeon).", "Together these used 2.9 vCPU-minutes."]}}